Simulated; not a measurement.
{"material": "Ag(001) on NaTaO₃(010) (orthorhombic perovskite structure)", "family": "metal films on oxides and halides", "design": {"metal": "Ag(001)", "substrate": "NaTaO3(010)"}, "interface": "Ag(001) on NaTaO₃(010) (orthorhombic perovskite structure)", "metal_structure": "fcc", "model": "A clean film on a clean face, at 0 K. It is strained to a common cell with at least six of its atoms to a layer, and never to a smaller one or a multiple of that, even where the two lattices match, so it usually meets the face at many different sites. The work of adhesion is the work to part them, or twice the metal's surface energy if that is less. The contact angle follows from it by the Young–Dupré equation.", "method": "r²SCAN+rVV10 with PAW, in the DFT code. The learned potential PET-MAD searched for the face's reconstruction and the film's placing, and DFT relaxed the lowest that it found, with the ceramic's lower half held and the film's outer layers rigid. There is no dipole correction. The film was laid on two reconstructions. The first is from a search of the face's smallest cell, and the second is the lowest that fits this cell from further searches, of larger cells too. The work is counted from the more stable interface, which is the second, to the lower of the two bare slabs and of the two free films. The structures, the distances and the work before the sides relax are that interface's. The ceramic's surface energy is that of the lowest reconstruction that PET-MAD found in short searches of the face's smallest cell and of larger ones, by r²SCAN+rVV10, with its own PAW datasets and a smooth cutoff centred on 540 eV. It was relaxed on the slab's top, and the underside's share was taken off, so that the value is for a slab with it on both faces. A longer search might lower it. The metal's surface energy is for the film's own strain, by r²SCAN+rVV10, with its own PAW datasets and a smooth cutoff centred on 420 eV. The crystal was strained in the plane as the film is, and its planes' spacing was relaxed. A slab of eight such planes, with one cell in the plane and so no room to reconstruct, was relaxed, and counted from that crystal. With no strain that method gives 1.26 J/m², against 1.29 at 450 eV in the DFT code. Each material's crystal and the ceramic's surface energy were calculated once beforehand, and aren't among this design's timed runs. The crystals are from the DFT code.", "check_against_measurements": {"summary": "The work of adhesion was compared with published wetting, mostly read at second hand (Harding 1970, Ogino 1973, Li 1992, Gladkikh 2015, and others). Nearly all is of liquid drops, whose works were divided by 0.78, the median ratio of the liquids' measured tensions to the calculated surface energies. On 46 pairs, changes were 0.73 J/m² off, against 0.84 for predicting none, but changes of substrate alone were no better than predicting none, and Fe, Co and Ni on silica came out about 1 J/m² too low. So the least change is supported only for a change of metal. A single contact angle, fitted to all pairs, does better, at 0.60. Pairs that reacted in the laboratory were left out, though some are allowed here, such as Ti on MgO. The angle was not scored, and the height and the barrier are unchecked. Three pairs that were found later, on Y₂O₃ and BaTiO₃, were missed by 0.4 to 0.6 J/m², and leave those figures nearly as they are. Only 16 of the listed crystals were compared, so the rest are unchecked, as are films of Sb, Bi and compounds.", "properties": {"work of adhesion": {"bar": "missed, with an error in a change of 0.73 J/m² where at most 0.45 was allowed, and 73% of signs right where 80% were needed", "least_change_taken_as_resolved": "0.8 J/m²"}}, "failed": {"a work of adhesion's change between two substrates": "an error in a change of 0.68 J/m², against a bar of 0.45 and 0.60 for predicting no change"}}, "warnings": ["This face is polar, so half of its outermost plane was moved to the slab's other side. A real one may be compensated otherwise.", "A barrier below about 1 eV may be no barrier at all, since r²SCAN's Fermi level stops near its own conduction edge, which lies up to 0.8 eV below HSE06's.", "There is no Hubbard U, and no spin unless the metal is a magnet, so electrons that pass to the oxide's cations are poorly described."], "caution": "Some of these results are doubtful; see the notes after them.", "work_of_adhesion_J_per_m2": 0.56, "work_to_part_J_per_m2": 0.56, "work_to_part_before_sides_relax_J_per_m2": 0.58, "work_to_part_by_PET_MAD_J_per_m2": 0.3, "given_back_as_sides_relax_J_per_m2": {"film": 0.01, "ceramic": 0.02}, "contact_angle_degrees": 124, "metal_surface_energy_J_per_m2": 1.28, "ceramic_surface_energy_mean_of_both_faces_J_per_m2": 1.21, "first_layer_above_highest_ceramic_atom_angstrom": 2.41, "first_layer_to_nearest_ceramic_atom": {"Ag–Ta": {"least_angstrom": 3.82, "mean_angstrom": 4.11, "film_atoms": 13, "film_atoms_near_the_least": 8, "near_means_within_angstrom": 0.35}, "Ag–O": {"least_angstrom": 2.43, "mean_angstrom": 2.9, "film_atoms": 13, "film_atoms_near_the_least": 5, "near_means_within_angstrom": 0.35}, "Ag–Na": {"least_angstrom": 2.99, "mean_angstrom": 3.22, "film_atoms": 13, "film_atoms_near_the_least": 9, "near_means_within_angstrom": 0.35}}, "in_the_top_angstrom_of_a_cell_of_the_bare_face": "8 O and 8 Na, over the 4 cells that the film spans, for the reconstruction under the film", "area_angstrom2": 119.6, "film_principal_strains": [0.0594, 0.0461], "angle_as_laid_between_film_shortest_in_plane_bond_and_face_shortest_repeat_degrees": 34.0, "k_mesh": [3, 3, 1], "electron_barrier_with_HSE06_edges_eV": 0.4, "ceramic_HSE06_gap_on_its_mesh_eV": 4.3, "barrier_range_over_the_middle_atoms_eV": 0.31, "barrier_definition": "The bulk's HSE06 conduction edge, lined up on the electrostatic potential at the slab's middle atoms, less the slab's r²SCAN+rVV10 Fermi level. The range is the span of those atoms' line-ups. That span is between single sites of a thin, relaxed slab, and isn't the mean's error. In 173 test designs the innermost atoms alone moved the mean by at most about 0.25 eV.", "crystals": ["NaTaO₃ is indexed in Pnma, with a = 5.504 Å, b = 7.742 Å, c = 5.435 Å, as DFT relaxed it. It started from the Crystallography Open Database's entry 2310716, which PET-MAD relaxed first."], "structure_relaxed_by_PET_MAD": {"cell_angstrom": [[10.87, 0.0, 0.0], [0.0, 11.008, 0.0], [0.0, 0.0, 34.589]], "elements": ["Ta", "Ta", "Ta", "Ta", "O", "O", "O", "O", "O", "O", "O", "O", "Na", "Na", "Na", "Na", "Na", "Na", "Na", "Na", "O", "O", "O", "O", "O", "O", "O", "O", "O", "O", "O", "O", "O", "O", "O", "O", "Ta", "Ta", "Ta", "Ta", "Ta", "Ta", "Ta", "Ta", "O", "O", "O", "O", "O", "O", "O", "O", "Na", "Na", "Na", "Na", "Na", "Na", "Na", "Na", "O", "O", "O", "O", "O", "O", "O", "O", "O", "O", "O", "O", "O", "O", "O", "O", "Ta", "Ta", "Ta", "Ta", "Ta", "Ta", "Ta", "Ta", "O", "O", "O", "O", "O", "O", "O", "O", "Na", "Na", "Na", "Na", "Na", "Na", "Na", "Na", "O", "O", "O", "O", "O", "O", "O", "O", "O", "O", "O", "O", "O", "O", "O", "O", "Ta", "Ta", "Ta", "Ta", "Ta", "Ta", "Ta", "Ta", "O", "O", "O", "O", "O", "O", "O", "O", "Na", "Na", "Na", "Na", "Na", "Na", "Na", "Na", "O", "O", "O", "O", "O", "O", "O", "O", "O", "O", "O", "O", "O", "O", "O", "O", "Ta", "Ta", "Ta", "Ta", "Ag", "Ag", "Ag", "Ag", "Ag", "Ag", "Ag", "Ag", "Ag", "Ag", "Ag", "Ag", "Ag", "Ag", "Ag", "Ag", "Ag", "Ag", "Ag", "Ag", "Ag", "Ag", "Ag", "Ag", "Ag", "Ag", "Ag", "Ag", "Ag", "Ag", "Ag", "Ag", "Ag", "Ag", "Ag", "Ag", "Ag", "Ag", "Ag", "Ag", "Ag", "Ag", "Ag", "Ag", "Ag", "Ag", "Ag", "Ag", "Ag", "Ag", "Ag", "Ag"], "positions_angstrom": [[1.242, 9.533, 6.962], [1.242, 4.029, 6.962], [6.677, 9.533, 6.962], [6.677, 4.029, 6.962], [2.192, 10.656, 5.887], [2.192, 5.152, 5.887], [7.626, 10.656, 5.887], [7.626, 5.152, 5.887], [0.294, 2.871, 5.948], [0.294, 8.375, 5.948], [5.729, 2.871, 5.948], [5.729, 8.375, 5.948], [3.816, 6.709, 6.636], [3.816, 1.205, 6.636], [9.251, 6.709, 6.636], [9.251, 1.205, 6.636], [9.386, 3.98, 5.5], [9.386, 9.484, 5.5], [3.951, 3.98, 5.5], [3.951, 9.484, 5.5], [5.234, 10.779, 7.498], [5.234, 5.275, 7.498], [10.668, 10.779, 7.498], [10.668, 5.275, 7.498], [2.85, 2.97, 7.484], [2.85, 8.474, 7.484], [8.285, 2.97, 7.484], [8.285, 8.474, 7.484], [1.143, 3.884, 9.1], [1.143, 9.388, 9.1], [6.578, 3.884, 9.1], [6.578, 9.388, 9.1], [1.625, 1.133, 9.268], [1.625, 6.637, 9.268], [7.06, 1.133, 9.268], [7.06, 6.637, 9.268], [0.058, 0.085, 9.435], [0.058, 5.589, 9.435], [5.493, 0.085, 9.435], [5.493, 5.589, 9.435], [2.795, 2.81, 9.454], [2.795, 8.314, 9.454], [8.23, 2.81, 9.454], [8.23, 8.314, 9.454], [4.304, 1.579, 9.598], [4.304, 7.083, 9.598], [9.738, 1.579, 9.598], [9.738, 7.083, 9.598], [3.91, 4.309, 9.819], [3.91, 9.813, 9.819], [9.345, 4.309, 9.819], [9.345, 9.813, 9.819], [2.743, 0.162, 11.366], [2.743, 5.666, 11.366], [8.178, 0.162, 11.366], [8.178, 5.666, 11.366], [5.417, 2.945, 11.358], [5.417, 8.448, 11.358], [10.852, 2.945, 11.358], [10.852, 8.448, 11.358], [0.402, 5.394, 11.372], [0.402, 10.897, 11.372], [5.837, 5.394, 11.372], [5.837, 10.897, 11.372], [2.32, 2.685, 11.369], [2.32, 8.188, 11.369], [7.754, 2.685, 11.369], [7.754, 8.188, 11.369], [3.858, 4.342, 13.015], [3.858, 9.846, 13.015], [9.293, 4.342, 13.015], [9.293, 9.846, 13.015], [4.294, 1.59, 13.015], [4.294, 7.094, 13.015], [9.729, 1.59, 13.015], [9.729, 7.094, 13.015], [2.717, 2.752, 13.304], [2.717, 8.256, 13.304], [8.152, 2.752, 13.304], [8.152, 8.256, 13.304], [0.0, 0.0, 13.304], [0.0, 5.504, 13.304], [5.435, 0.0, 13.304], [5.435, 5.504, 13.304], [1.555, 1.179, 13.618], [1.552, 6.683, 13.616], [7.016, 1.167, 13.613], [7.02, 6.67, 13.609], [1.167, 3.931, 13.626], [1.164, 9.436, 13.628], [6.575, 3.918, 13.624], [6.572, 9.423, 13.623], [2.734, 5.41, 15.226], [2.728, 10.904, 15.228], [8.109, 5.324, 15.258], [8.098, 10.83, 15.263], [10.873, 2.658, 15.234], [10.862, 8.148, 15.223], [5.485, 2.575, 15.262], [5.486, 8.078, 15.271], [5.075, 0.141, 15.282], [5.071, 5.649, 15.268], [10.435, 0.025, 15.256], [10.448, 5.512, 15.262], [3.146, 2.762, 15.259], [3.151, 8.265, 15.25], [8.534, 2.88, 15.275], [8.521, 8.401, 15.279], [1.146, 3.917, 16.916], [1.145, 9.42, 16.861], [6.604, 3.937, 16.932], [6.597, 9.44, 16.987], [1.577, 1.169, 16.893], [1.578, 6.664, 16.884], [6.994, 1.181, 16.98], [7.003, 6.69, 16.952], [0.045, 0.06, 17.145], [0.041, 5.569, 17.162], [5.426, 10.917, 17.192], [5.446, 5.416, 17.18], [2.689, 2.819, 17.156], [2.675, 8.314, 17.148], [8.158, 2.662, 17.18], [8.159, 8.169, 17.189], [4.291, 1.604, 17.586], [4.29, 7.106, 17.551], [9.766, 1.615, 17.389], [9.776, 7.131, 17.359], [3.834, 4.371, 17.353], [3.817, 9.878, 17.356], [9.303, 4.358, 17.573], [9.309, 9.855, 17.577], [1.844, 9.638, 20.416], [1.761, 4.14, 20.399], [6.451, 9.627, 20.468], [6.376, 4.131, 20.491], [7.184, 1.351, 20.362], [7.17, 6.876, 20.512], [0.929, 1.388, 20.326], [0.972, 6.882, 20.475], [0.137, 5.319, 19.15], [0.2, 10.762, 19.112], [5.56, 5.652, 19.156], [5.518, 0.132, 19.19], [2.57, 2.557, 19.136], [2.553, 8.046, 19.114], [8.017, 2.933, 19.16], [8.082, 8.383, 19.191], [5.091, 7.968, 20.707], [5.102, 2.429, 20.774], [8.482, 5.174, 20.788], [8.548, 10.72, 20.726], [3.012, 0.405, 20.789], [3.057, 5.854, 20.716], [10.517, 3.077, 20.723], [10.594, 8.63, 20.78], [4.093, 6.901, 19.644], [4.083, 1.4, 19.686], [9.486, 4.158, 19.667], [9.542, 9.632, 19.665], [10.512, 2.604, 23.105], [3.794, 3.442, 23.212], [1.294, 5.135, 23.331], [7.965, 4.276, 23.197], [5.469, 5.965, 23.272], [2.968, 7.621, 23.218], [0.414, 9.29, 23.153], [9.638, 6.79, 23.252], [7.13, 8.456, 23.36], [4.67, 10.157, 23.258], [2.181, 0.831, 23.15], [8.752, 11.031, 23.126], [6.26, 1.736, 23.262], [0.024, 0.458, 24.993], [4.186, 1.288, 25.115], [1.692, 2.922, 25.062], [8.437, 2.134, 25.039], [5.903, 3.833, 25.103], [3.392, 5.51, 25.135], [0.864, 7.254, 25.112], [10.055, 4.641, 25.106], [7.574, 6.338, 25.135], [5.01, 8.068, 25.145], [2.494, 9.757, 25.058], [9.256, 8.956, 25.108], [6.746, 10.645, 25.109], [10.484, 2.558, 27.051], [3.795, 3.404, 27.051], [1.287, 5.098, 27.051], [7.976, 4.251, 27.051], [5.467, 5.944, 27.051], [2.959, 7.638, 27.051], [0.451, 9.331, 27.051], [9.648, 6.791, 27.051], [7.14, 8.485, 27.051], [4.631, 10.178, 27.051], [2.123, 0.864, 27.051], [8.812, 11.025, 27.051], [6.304, 1.711, 27.051], [0.033, 0.441, 29.089], [4.213, 1.287, 29.089], [1.705, 2.981, 29.089], [8.394, 2.134, 29.089], [5.885, 3.828, 29.089], [3.377, 5.521, 29.089], [0.869, 7.214, 29.089], [10.066, 4.674, 29.089], [7.558, 6.368, 29.089], [5.049, 8.061, 29.089], [2.541, 9.755, 29.089], [9.23, 8.908, 29.089], [6.722, 10.601, 29.089]]}, "structure_relaxed_by_DFT": {"cell_angstrom": [[10.87, 0.0, 0.0], [0.0, 11.008, 0.0], [0.0, 0.0, 34.589]], "elements": ["Ta", "Ta", "Ta", "Ta", "O", "O", "O", "O", "O", "O", "O", "O", "Na", "Na", "Na", "Na", "Na", "Na", "Na", "Na", "O", "O", "O", "O", "O", "O", "O", "O", "O", "O", "O", "O", "O", "O", "O", "O", "Ta", "Ta", "Ta", "Ta", "Ta", "Ta", "Ta", "Ta", "O", "O", "O", "O", "O", "O", "O", "O", "Na", "Na", "Na", "Na", "Na", "Na", "Na", "Na", "O", "O", "O", "O", "O", "O", "O", "O", "O", "O", "O", "O", "O", "O", "O", "O", "Ta", "Ta", "Ta", "Ta", "Ta", "Ta", "Ta", "Ta", "O", "O", "O", "O", "O", "O", "O", "O", "Na", "Na", "Na", "Na", "Na", "Na", "Na", "Na", "O", "O", "O", "O", "O", "O", "O", "O", "O", "O", "O", "O", "O", "O", "O", "O", "Ta", "Ta", "Ta", "Ta", "Ta", "Ta", "Ta", "Ta", "O", "O", "O", "O", "O", "O", "O", "O", "Na", "Na", "Na", "Na", "Na", "Na", "Na", "Na", "O", "O", "O", "O", "O", "O", "O", "O", "O", "O", "O", "O", "O", "O", "O", "O", "Ta", "Ta", "Ta", "Ta", "Ag", "Ag", "Ag", "Ag", "Ag", "Ag", "Ag", "Ag", "Ag", "Ag", "Ag", "Ag", "Ag", "Ag", "Ag", "Ag", "Ag", "Ag", "Ag", "Ag", "Ag", "Ag", "Ag", "Ag", "Ag", "Ag", "Ag", "Ag", "Ag", "Ag", "Ag", "Ag", "Ag", "Ag", "Ag", "Ag", "Ag", "Ag", "Ag", "Ag", "Ag", "Ag", "Ag", "Ag", "Ag", "Ag", "Ag", "Ag", "Ag", "Ag", "Ag", "Ag"], "positions_angstrom": [[1.242, 9.533, 6.962], [1.242, 4.029, 6.962], [6.677, 9.533, 6.962], [6.677, 4.029, 6.962], [2.192, 10.656, 5.887], [2.192, 5.152, 5.887], [7.626, 10.656, 5.887], [7.626, 5.152, 5.887], [0.294, 2.871, 5.948], [0.294, 8.375, 5.948], [5.729, 2.871, 5.948], [5.729, 8.375, 5.948], [3.816, 6.709, 6.636], [3.816, 1.205, 6.636], [9.251, 6.709, 6.636], [9.251, 1.205, 6.636], [9.386, 3.98, 5.5], [9.386, 9.484, 5.5], [3.951, 3.98, 5.5], [3.951, 9.484, 5.5], [5.234, 10.779, 7.498], [5.234, 5.275, 7.498], [10.668, 10.779, 7.498], [10.668, 5.275, 7.498], [2.85, 2.97, 7.484], [2.85, 8.474, 7.484], [8.285, 2.97, 7.484], [8.285, 8.474, 7.484], [1.143, 3.884, 9.1], [1.143, 9.388, 9.1], [6.578, 3.884, 9.1], [6.578, 9.388, 9.1], [1.625, 1.133, 9.268], [1.625, 6.637, 9.268], [7.06, 1.133, 9.268], [7.06, 6.637, 9.268], [0.058, 0.085, 9.435], [0.058, 5.589, 9.435], [5.493, 0.085, 9.435], [5.493, 5.589, 9.435], [2.795, 2.81, 9.454], [2.795, 8.314, 9.454], [8.23, 2.81, 9.454], [8.23, 8.314, 9.454], [4.304, 1.579, 9.598], [4.304, 7.083, 9.598], [9.738, 1.579, 9.598], [9.738, 7.083, 9.598], [3.91, 4.309, 9.819], [3.91, 9.813, 9.819], [9.345, 4.309, 9.819], [9.345, 9.813, 9.819], [2.743, 0.162, 11.366], [2.743, 5.666, 11.366], [8.178, 0.162, 11.366], [8.178, 5.666, 11.366], [5.417, 2.945, 11.358], [5.417, 8.448, 11.358], [10.852, 2.945, 11.358], [10.852, 8.448, 11.358], [0.402, 5.394, 11.372], [0.402, 10.897, 11.372], [5.837, 5.394, 11.372], [5.837, 10.897, 11.372], [2.32, 2.685, 11.369], [2.32, 8.188, 11.369], [7.754, 2.685, 11.369], [7.754, 8.188, 11.369], [3.858, 4.342, 13.015], [3.858, 9.846, 13.015], [9.293, 4.342, 13.015], [9.293, 9.846, 13.015], [4.294, 1.59, 13.015], [4.294, 7.094, 13.015], [9.729, 1.59, 13.015], [9.729, 7.094, 13.015], [2.717, 2.752, 13.304], [2.717, 8.256, 13.304], [8.152, 2.752, 13.304], [8.152, 8.256, 13.304], [0.0, 0.0, 13.304], [0.0, 5.504, 13.304], [5.435, 0.0, 13.304], [5.435, 5.504, 13.304], [1.564, 1.167, 13.602], [1.562, 6.672, 13.6], [7.023, 1.158, 13.599], [7.026, 6.661, 13.596], [1.157, 3.919, 13.605], [1.155, 9.424, 13.608], [6.568, 3.909, 13.605], [6.565, 9.414, 13.604], [2.729, 5.395, 15.227], [2.727, 10.894, 15.228], [8.12, 5.314, 15.251], [8.109, 10.818, 15.255], [10.874, 2.647, 15.235], [10.862, 8.137, 15.225], [5.474, 2.564, 15.254], [5.477, 8.067, 15.263], [5.068, 0.14, 15.257], [5.063, 5.646, 15.246], [10.445, 0.027, 15.24], [10.459, 5.516, 15.244], [3.137, 2.767, 15.243], [3.146, 8.273, 15.235], [8.543, 2.885, 15.252], [8.527, 8.4, 15.254], [1.15, 3.916, 16.891], [1.15, 9.419, 16.842], [6.605, 3.932, 16.89], [6.6, 9.437, 16.938], [1.579, 1.165, 16.878], [1.581, 6.663, 16.865], [6.997, 1.179, 16.93], [7.003, 6.684, 16.908], [0.049, 0.053, 17.148], [0.047, 5.564, 17.165], [5.435, 10.911, 17.182], [5.452, 5.406, 17.17], [2.687, 2.812, 17.161], [2.676, 8.309, 17.152], [8.156, 2.655, 17.168], [8.154, 8.161, 17.178], [4.293, 1.599, 17.552], [4.294, 7.102, 17.521], [9.77, 1.615, 17.351], [9.776, 7.129, 17.321], [3.834, 4.37, 17.325], [3.822, 9.878, 17.33], [9.307, 4.355, 17.542], [9.311, 9.849, 17.544], [1.837, 9.616, 20.465], [1.769, 4.116, 20.46], [6.413, 9.65, 20.53], [6.34, 4.154, 20.554], [7.222, 1.376, 20.426], [7.213, 6.897, 20.575], [0.942, 1.37, 20.366], [0.974, 6.86, 20.526], [0.132, 5.335, 19.135], [0.185, 10.779, 19.103], [5.575, 5.632, 19.126], [5.55, 0.128, 19.155], [2.586, 2.571, 19.126], [2.571, 8.065, 19.103], [8.013, 2.914, 19.128], [8.068, 8.363, 19.153], [5.11, 7.934, 20.712], [5.112, 2.405, 20.777], [8.476, 5.146, 20.788], [8.53, 10.688, 20.72], [3.047, 0.375, 20.74], [3.076, 5.844, 20.683], [10.51, 3.068, 20.678], [10.569, 8.609, 20.739], [4.11, 6.896, 19.627], [4.104, 1.396, 19.668], [9.476, 4.156, 19.648], [9.526, 9.624, 19.646], [10.499, 2.583, 23.086], [3.77, 3.436, 23.173], [1.268, 5.128, 23.296], [7.947, 4.26, 23.17], [5.462, 5.964, 23.235], [2.938, 7.636, 23.186], [0.428, 9.321, 23.148], [9.633, 6.798, 23.199], [7.13, 8.471, 23.324], [4.642, 10.175, 23.216], [2.143, 0.85, 23.146], [8.768, 11.04, 23.114], [6.258, 1.732, 23.229], [0.01, 0.457, 24.972], [4.183, 1.296, 25.06], [1.691, 2.944, 25.012], [8.415, 2.143, 24.993], [5.88, 3.838, 25.04], [3.382, 5.521, 25.069], [0.849, 7.245, 25.049], [10.04, 4.655, 25.048], [7.565, 6.352, 25.064], [5.001, 8.07, 25.076], [2.503, 9.757, 25.018], [9.241, 8.946, 25.054], [6.719, 10.641, 25.043], [10.473, 2.564, 26.93], [3.784, 3.41, 26.93], [1.276, 5.104, 26.93], [7.965, 4.257, 26.93], [5.456, 5.95, 26.93], [2.948, 7.644, 26.93], [0.44, 9.337, 26.93], [9.637, 6.797, 26.93], [7.129, 8.491, 26.93], [4.62, 10.184, 26.93], [2.112, 0.87, 26.93], [8.801, 11.031, 26.93], [6.293, 1.717, 26.93], [0.022, 0.447, 28.967], [4.202, 1.293, 28.967], [1.694, 2.987, 28.967], [8.383, 2.14, 28.967], [5.874, 3.834, 28.967], [3.366, 5.527, 28.967], [0.858, 7.22, 28.967], [10.055, 4.68, 28.967], [7.547, 6.374, 28.967], [5.038, 8.067, 28.967], [2.53, 9.761, 28.967], [9.219, 8.914, 28.967], [6.711, 10.607, 28.967]]}, "notes_on_the_results": {"warnings": ["The face's reconstructions come from short searches, so the film or the bare face may prefer yet another.", "To fit the cell, the film's area is enlarged by over 5%. The metal's surface energy is that strained film's. The comparison with measurements used unstrained ones, so it doesn't test this one.", "The work to part, the contact angle and any cap on the work of adhesion are the strained film's too. A thick film or a drop would shed the strain, and its values would need a less strained cell."]}, "run_times": ["search of a film's placings with PET-MAD (212 atoms): 294 s on 16 vCPUs (AMD EPYC).", "r²SCAN+rVV10 relaxation of a slab (212 atoms): 441 s on 60 vCPUs (AMD EPYC).", "r²SCAN+rVV10 relaxation of a slab, 4 runs (52 to 160 atoms): 78 to 451 s each on 16 vCPUs (AMD EPYC).", "r²SCAN+rVV10 single point of a bare slab, 2 runs (160 atoms): 153 to 239 s each on 16 vCPUs (AMD EPYC, Intel Xeon).", "r²SCAN+rVV10 single point of a bare film in the DFT code, 2 runs (52 atoms): 90 to 106 s each on 16 vCPUs (Intel Xeon).", "r²SCAN+rVV10 single point of a joined cell, 2 runs (212 atoms): 715 to 820 s each on 32 vCPUs (Intel Xeon).", "r²SCAN+rVV10 single point of a crystal (20 atoms): 18 s on 16 vCPUs (Intel Xeon).", "HSE06 single point of a crystal (20 atoms): 80 s on 16 vCPUs (Intel Xeon).", "search of a film's placings with PET-MAD (212 atoms): 283 s on 16 vCPUs (AMD EPYC).", "r²SCAN+rVV10 relaxation of a joined cell (212 atoms): 689 s on 32 vCPUs (Intel Xeon).", "r²SCAN+rVV10 relaxation of a bare slab, 2 runs (160 atoms): 543 to 1,056 s each on 16 vCPUs (Intel Xeon).", "r²SCAN+rVV10 relaxation of a bare film in the DFT code, 2 runs (52 atoms): 277 to 539 s each on 16 vCPUs (Intel Xeon).", "r²SCAN+rVV10 relaxation of a metal's crystal and slab, 2 runs (8 atoms): 37 to 45 s each on 16 vCPUs (AMD EPYC, Intel Xeon)."]}